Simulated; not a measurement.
{"formula": "Rb2K2HgAs2", "space_group": "R-3m", "property": "orbital make-up of the electronic states", "method": {"name": "r²SCAN+rVV10, with Löwdin's projections of the states", "program": "our DFT code", "known_error": "In our tests on 61 crystals, our DFT code and VASP agreed within 0.05 eV on a centre and 1 point on a share nine times in ten, but another choice of orbitals often changes a share by 10 to 60% of itself, and typically moves a centre by 0.1 eV, or by 0.3 for an early metal's d and 0.7 for a metal's p."}, "notes": ["Our DFT code projects the states on free atoms' orbitals, made orthogonal by Löwdin's method, and our own script averages over energy, so counts and shares are approximate.", "A shell's centre is the mean energy of the middle 80% of its filled states, over all its element's atoms, and its marks are the means around their 10% and 90% points. Its count includes its share of the bonds, so a formally empty shell has one too.", "Energies are from the valence-band top, and states are counted down to −17 eV. A shell may have gaps between its marks, so its centre is a mean and needn't be a level. Weight in a distant band can pull a mark far out, and the centre too.", "The shares of the highest filled and the lowest empty state are means over any states that are degenerate with them. Those within 0.3 eV can differ, since a flatter band nearby can outweigh that state.", "These states are calculated without spin–orbit coupling, which would split Hg 5d and Rb 4p.", "The remaining notes are on the crystal's structure and ground state.", "Without spin–orbit coupling, a narrow gap in r²SCAN+rVV10 of a compound of Sb, Te, Hg or Tl can be too wide as well as too narrow."], "caution": "Some of these results are doubtful; see the notes after them.", "values": {"filled_shells": {"Rb 4p": {"electrons_per_atom": 6.0, "centre_eV": -11.94, "lower_mark_eV": -12.1, "upper_mark_eV": -11.9}, "K 3p": {"electrons_per_atom": 6.0, "centre_eV": -14.51, "lower_mark_eV": -14.6, "upper_mark_eV": -14.4}, "Hg 5d": {"electrons_per_atom": 9.9, "centre_eV": -7.07, "lower_mark_eV": -7.7, "upper_mark_eV": -6.8}, "As 4s": {"electrons_per_atom": 1.8, "centre_eV": -9.33, "lower_mark_eV": -10.3, "upper_mark_eV": -6.1}, "As 4p": {"electrons_per_atom": 4.6, "centre_eV": -0.81, "lower_mark_eV": -2.9, "upper_mark_eV": -0.1}}, "shares_within_0.3_eV_of_the_valence_band_top_percent": {"As 4p": 90, "Hg 5d": 2, "the rest": 7}, "shares_within_0.3_eV_of_the_conduction_band_bottom_percent": {"As 4s": 18, "As 4p": 14, "Hg 5d": 2, "the rest": 65}, "shares_of_the_highest_filled_state_percent": {"As 4p": 94, "Hg 5d": 2, "the rest": 4}, "shares_of_the_lowest_empty_state_percent": {"As 4s": 20, "As 4p": 9, "Hg 5d": 3, "the rest": 69}}, "structure": {"cell": {"a": 5.876, "c": 27.571}, "sites": [["Rb", "6c", 0, 0, 0.3862], ["K", "6c", 0, 0, 0.2077], ["Hg", "3a", 0, 0, 0], ["As", "6c", 0, 0, 0.0902]], "relaxed_in": "r²SCAN+rVV10", "starting_structure": "a calculated one from the Open Quantum Materials Database"}, "ground_state": {"method": "r²SCAN+rVV10", "program": "our DFT code", "energy_above_hull_meV_per_atom": 4, "magnetic_order": "none"}, "notes_on_the_results": {"notes": ["The highest energy at which Rb 4p holds most of the states is −11.83 eV, and the next band begins 1.45 eV above that. The highest energy at which K 3p holds most of the states is −14.43 eV, and the next band begins 2.35 eV above that.", "The rest of the states lies in shells that aren't named, such as most elements' outer s, or in no orbital, as between the atoms. At the conduction-band bottom it is so large that the named shells are a poor description. Most metals' empty p shells aren't projected on, so their neighbours' counts and shares take in part of that weight."]}, "run_times": {"this_property": ["Our DFT code, r²SCAN+rVV10 single point with density of states (7 atoms, 6×6×6 k-mesh, 11×11×11 k-mesh for the density of states): 23 s on 16 vCPUs (Intel Xeon)."]}}